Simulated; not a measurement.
{"series": "Core levels after adsorption of HNMe2 on the close-packed faces of bare metals", "what_changes": "the metal", "about": "These values are gathered from the members' own records, and the series may have further members that aren't given here. A pair of members is compared in the methods that have both. The methods disagree on it if two put it in opposite orders, each by more than any stated margin, and it's otherwise too close to tell if one is within that margin. Signs are counted likewise. A percentage is null where the mean size is within the margin. Agreement between methods doesn't show that they're right.", "quantities": [{"quantity": "N 1s binding energy from the Fermi level, in eV", "methods_and_checks": ["Plane-wave PAW DFT in VASP 6.6.1, as the difference of total energies with and without a core hole, corrected on a surface for the hole's periodic images. Each functional takes the same structure, which r²SCAN+rVV10 in our DFT code relaxed, mostly from a learned potential's proposal. Each element's binding energies are tied to one measured line, so the functionals' agreement on their size shows little, and it's their changes between members that test them. The runs have a frozen core, and on our test molecules r²SCAN's 2p shifts of Al, Si, P and S were on average 6 to 7% larger than all-electron PySCF's, by up to 0.6 eV, and some metals' were off by as large a share or more. A small shift whose initial- and final-state parts nearly cancel can be off by a larger one. A member with unlike atoms of an element gives the sort that its note names. Unless the quantity names an element, that atom can be of another element from one member to the next, as the one that binds comes first. Outside metals each face has its own zero, its vacuum level, so a change of binding energy between faces includes that of their potentials, and spectra wouldn't show it as it stands. Members can differ in their site and coverage, and their own records have the known errors."], "members": [{"member": "bare Co(0001)", "note": "1s of N in HNMe2, bonded to H and 2 C, and to Co of the surface; its sort is unchecked against measurements", "r²SCAN": 399.82, "RPBE": 399.87, "PBEsol": 399.88}, {"member": "bare Cu(111)", "note": "1s of N in HNMe2, bonded to H and 2 C, and to Cu of the surface; its sort is unchecked against measurements", "r²SCAN": 399.85, "RPBE": 399.89, "PBEsol": 399.88}, {"member": "bare Mo(110)", "note": "1s of N in HNMe2, bonded to H and 2 C, and to Mo of the surface; its sort is unchecked against measurements", "r²SCAN": 400.08, "RPBE": 400.08, "PBEsol": 400.1}, {"member": "bare Ru(0001)", "note": "1s of N in HNMe2, bonded to H and 2 C, and to Ru of the surface; its sort is unchecked against measurements", "r²SCAN": 399.89, "RPBE": 399.91, "PBEsol": 399.92}, {"member": "bare Rh(111)", "note": "1s of N in HNMe2, bonded to H and 2 C, and to Rh of the surface; its sort is unchecked against measurements", "r²SCAN": 399.92, "RPBE": 399.93, "PBEsol": 399.92}, {"member": "bare W(110)", "note": "1s of N in HNMe2, bonded to H and 2 C, and to W of the surface; its sort is unchecked against measurements", "r²SCAN": 400.08, "RPBE": 400.13, "PBEsol": 400.16}, {"member": "bare Ir(111)", "note": "1s of N in HNMe2, bonded to H and 2 C, and to Ir of the surface; its sort is unchecked against measurements", "r²SCAN": 399.91, "RPBE": 399.97, "PBEsol": 399.99}], "agreement": {"margin": 0.1, "all methods": {"on_each_member's_sign": {"agree": 7, "disagree": 0}, "on_each_pair's_order": {"agree": 10, "disagree": 0, "too_close_to_tell": 11}}, "RPBE against r²SCAN": {"on_each_member's_sign": {"agree": 7, "disagree": 0}, "on_each_pair's_order": {"agree": 10, "disagree": 0, "too_close_to_tell": 11}, "mean_difference": 0.0329, "mean_absolute_difference_as_percent_of_the_mean_size": 0.0, "mean_absolute_difference_in_changes_between_members_as_percent_of_their_mean_size": 22.8}, "PBEsol against r²SCAN": {"on_each_member's_sign": {"agree": 7, "disagree": 0}, "on_each_pair's_order": {"agree": 10, "disagree": 0, "too_close_to_tell": 11}, "mean_difference": 0.0429, "mean_absolute_difference_as_percent_of_the_mean_size": 0.0, "mean_absolute_difference_in_changes_between_members_as_percent_of_their_mean_size": 30.7}}}, {"quantity": "shift from free HNMe2's N bonded to H and 2 C, in eV", "methods_and_checks": ["Plane-wave PAW DFT in VASP 6.6.1, as the difference of total energies with and without a core hole, corrected on a surface for the hole's periodic images. Each functional takes the same structure, which r²SCAN+rVV10 in our DFT code relaxed, mostly from a learned potential's proposal. Each element's binding energies are tied to one measured line, so the functionals' agreement on their size shows little, and it's their changes between members that test them. The runs have a frozen core, and on our test molecules r²SCAN's 2p shifts of Al, Si, P and S were on average 6 to 7% larger than all-electron PySCF's, by up to 0.6 eV, and some metals' were off by as large a share or more. A small shift whose initial- and final-state parts nearly cancel can be off by a larger one. A member with unlike atoms of an element gives the sort that its note names. Unless the quantity names an element, that atom can be of another element from one member to the next, as the one that binds comes first. Outside metals each face has its own zero, its vacuum level, so a change of binding energy between faces includes that of their potentials, and spectra wouldn't show it as it stands. Members can differ in their site and coverage, and their own records have the known errors."], "members": [{"member": "bare Co(0001)", "note": "1s of N in HNMe2, bonded to H and 2 C, and to Co of the surface; counted from free HNMe2's N bonded to H and 2 C; its sort is unchecked against measurements", "r²SCAN": -0.02, "RPBE": -0.18, "PBEsol": 0.02}, {"member": "bare Cu(111)", "note": "1s of N in HNMe2, bonded to H and 2 C, and to Cu of the surface; counted from free HNMe2's N bonded to H and 2 C; its sort is unchecked against measurements", "r²SCAN": -0.16, "RPBE": -0.34, "PBEsol": -0.16}, {"member": "bare Mo(110)", "note": "1s of N in HNMe2, bonded to H and 2 C, and to Mo of the surface; counted from free HNMe2's N bonded to H and 2 C; its sort is unchecked against measurements", "r²SCAN": -0.15, "RPBE": -0.31, "PBEsol": -0.13}, {"member": "bare Ru(0001)", "note": "1s of N in HNMe2, bonded to H and 2 C, and to Ru of the surface; counted from free HNMe2's N bonded to H and 2 C; its sort is unchecked against measurements", "r²SCAN": 0.08, "RPBE": -0.06, "PBEsol": 0.13}, {"member": "bare Rh(111)", "note": "1s of N in HNMe2, bonded to H and 2 C, and to Rh of the surface; counted from free HNMe2's N bonded to H and 2 C; its sort is unchecked against measurements", "r²SCAN": 0.19, "RPBE": 0.06, "PBEsol": 0.24}, {"member": "bare W(110)", "note": "1s of N in HNMe2, bonded to H and 2 C, and to W of the surface; counted from free HNMe2's N bonded to H and 2 C; its sort is unchecked against measurements", "r²SCAN": 0.13, "RPBE": -0.03, "PBEsol": 0.11}, {"member": "bare Ir(111)", "note": "1s of N in HNMe2, bonded to H and 2 C, and to Ir of the surface; counted from free HNMe2's N bonded to H and 2 C; its sort is unchecked against measurements", "r²SCAN": 0.62, "RPBE": 0.48, "PBEsol": 0.67}], "agreement": {"margin": 0.1, "all methods": {"on_each_member's_sign": {"agree": 3, "disagree": 0, "too_close_to_tell": 4}, "on_each_pair's_order": {"agree": 16, "disagree": 0, "too_close_to_tell": 5}}, "RPBE against r²SCAN": {"on_each_member's_sign": {"agree": 3, "disagree": 0, "too_close_to_tell": 4}, "on_each_pair's_order": {"agree": 17, "disagree": 0, "too_close_to_tell": 4}, "mean_difference": -0.153, "mean_absolute_difference_as_percent_of_the_mean_size": 79.3, "mean_absolute_difference_in_changes_between_members_as_percent_of_their_mean_size": 6.6}, "PBEsol against r²SCAN": {"on_each_member's_sign": {"agree": 5, "disagree": 0, "too_close_to_tell": 2}, "on_each_pair's_order": {"agree": 16, "disagree": 0, "too_close_to_tell": 5}, "mean_difference": 0.0271, "mean_absolute_difference_as_percent_of_the_mean_size": 17.0, "mean_absolute_difference_in_changes_between_members_as_percent_of_their_mean_size": 10.7}}}, {"quantity": "C 1s binding energy from the Fermi level, in eV", "methods_and_checks": ["Plane-wave PAW DFT in VASP 6.6.1, as the difference of total energies with and without a core hole, corrected on a surface for the hole's periodic images. Each functional takes the same structure, which r²SCAN+rVV10 in our DFT code relaxed, mostly from a learned potential's proposal. Each element's binding energies are tied to one measured line, so the functionals' agreement on their size shows little, and it's their changes between members that test them. The runs have a frozen core, and on our test molecules r²SCAN's 2p shifts of Al, Si, P and S were on average 6 to 7% larger than all-electron PySCF's, by up to 0.6 eV, and some metals' were off by as large a share or more. A small shift whose initial- and final-state parts nearly cancel can be off by a larger one. A member with unlike atoms of an element gives the sort that its note names. Unless the quantity names an element, that atom can be of another element from one member to the next, as the one that binds comes first. Outside metals each face has its own zero, its vacuum level, so a change of binding energy between faces includes that of their potentials, and spectra wouldn't show it as it stands. Members can differ in their site and coverage, and their own records have the known errors."], "members": [{"member": "bare Co(0001)", "note": "1s of C in HNMe2, bonded to 3 H and N; its sort is unchecked against measurements", "r²SCAN": 285.67, "RPBE": 285.71, "PBEsol": 285.59}, {"member": "bare Cu(111)", "note": "1s of C in HNMe2, bonded to 3 H and N; its sort is unchecked against measurements", "r²SCAN": 285.82, "RPBE": 285.82, "PBEsol": 285.7}, {"member": "bare Mo(110)", "note": "1s of C in HNMe2, bonded to 3 H and N; its sort is unchecked against measurements", "r²SCAN": 285.89, "RPBE": 285.84, "PBEsol": 285.74}, {"member": "bare Ru(0001)", "note": "1s of C in HNMe2, bonded to 3 H and N; its sort is unchecked against measurements", "r²SCAN": 285.58, "RPBE": 285.55, "PBEsol": 285.44}, {"member": "bare Rh(111)", "note": "1s of C in HNMe2, bonded to 3 H and N; its sort is unchecked against measurements", "r²SCAN": 285.58, "RPBE": 285.54, "PBEsol": 285.4}, {"member": "bare W(110)", "note": "1s of C in HNMe2, bonded to 3 H and N; its sort is unchecked against measurements", "r²SCAN": 285.76, "RPBE": 285.75, "PBEsol": 285.68}, {"member": "bare Ir(111)", "note": "1s of C in HNMe2, bonded to 3 H and N; its sort is unchecked against measurements", "r²SCAN": 285.38, "RPBE": 285.4, "PBEsol": 285.29}], "agreement": {"margin": 0.1, "all methods": {"on_each_member's_sign": {"agree": 7, "disagree": 0}, "on_each_pair's_order": {"agree": 14, "disagree": 0, "too_close_to_tell": 7}}, "RPBE against r²SCAN": {"on_each_member's_sign": {"agree": 7, "disagree": 0}, "on_each_pair's_order": {"agree": 14, "disagree": 0, "too_close_to_tell": 7}, "mean_difference": -0.01, "mean_absolute_difference_as_percent_of_the_mean_size": 0.0, "mean_absolute_difference_in_changes_between_members_as_percent_of_their_mean_size": 19.2}, "PBEsol against r²SCAN": {"on_each_member's_sign": {"agree": 7, "disagree": 0}, "on_each_pair's_order": {"agree": 14, "disagree": 0, "too_close_to_tell": 7}, "mean_difference": -0.12, "mean_absolute_difference_as_percent_of_the_mean_size": 0.0, "mean_absolute_difference_in_changes_between_members_as_percent_of_their_mean_size": 22.4}}}, {"quantity": "shift from free HNMe2's C bonded to 3 H and N, in eV", "methods_and_checks": ["Plane-wave PAW DFT in VASP 6.6.1, as the difference of total energies with and without a core hole, corrected on a surface for the hole's periodic images. Each functional takes the same structure, which r²SCAN+rVV10 in our DFT code relaxed, mostly from a learned potential's proposal. Each element's binding energies are tied to one measured line, so the functionals' agreement on their size shows little, and it's their changes between members that test them. The runs have a frozen core, and on our test molecules r²SCAN's 2p shifts of Al, Si, P and S were on average 6 to 7% larger than all-electron PySCF's, by up to 0.6 eV, and some metals' were off by as large a share or more. A small shift whose initial- and final-state parts nearly cancel can be off by a larger one. A member with unlike atoms of an element gives the sort that its note names. Unless the quantity names an element, that atom can be of another element from one member to the next, as the one that binds comes first. Outside metals each face has its own zero, its vacuum level, so a change of binding energy between faces includes that of their potentials, and spectra wouldn't show it as it stands. Members can differ in their site and coverage, and their own records have the known errors."], "members": [{"member": "bare Co(0001)", "note": "1s of C in HNMe2, bonded to 3 H and N; counted from free HNMe2's C bonded to 3 H and N; its sort is unchecked against measurements", "r²SCAN": -0.72, "RPBE": -0.86, "PBEsol": -0.71}, {"member": "bare Cu(111)", "note": "1s of C in HNMe2, bonded to 3 H and N; counted from free HNMe2's C bonded to 3 H and N; its sort is unchecked against measurements", "r²SCAN": -0.73, "RPBE": -0.92, "PBEsol": -0.79}, {"member": "bare Mo(110)", "note": "1s of C in HNMe2, bonded to 3 H and N; counted from free HNMe2's C bonded to 3 H and N; its sort is unchecked against measurements", "r²SCAN": -0.88, "RPBE": -1.06, "PBEsol": -0.93}, {"member": "bare Ru(0001)", "note": "1s of C in HNMe2, bonded to 3 H and N; counted from free HNMe2's C bonded to 3 H and N; its sort is unchecked against measurements", "r²SCAN": -0.77, "RPBE": -0.94, "PBEsol": -0.8}, {"member": "bare Rh(111)", "note": "1s of C in HNMe2, bonded to 3 H and N; counted from free HNMe2's C bonded to 3 H and N; its sort is unchecked against measurements", "r²SCAN": -0.68, "RPBE": -0.84, "PBEsol": -0.72}, {"member": "bare W(110)", "note": "1s of C in HNMe2, bonded to 3 H and N; counted from free HNMe2's C bonded to 3 H and N; its sort is unchecked against measurements", "r²SCAN": -0.73, "RPBE": -0.92, "PBEsol": -0.81}, {"member": "bare Ir(111)", "note": "1s of C in HNMe2, bonded to 3 H and N; counted from free HNMe2's C bonded to 3 H and N; its sort is unchecked against measurements", "r²SCAN": -0.46, "RPBE": -0.6, "PBEsol": -0.48}], "agreement": {"margin": 0.1, "all methods": {"on_each_member's_sign": {"agree": 7, "disagree": 0}, "on_each_pair's_order": {"agree": 11, "disagree": 0, "too_close_to_tell": 10}}, "RPBE against r²SCAN": {"on_each_member's_sign": {"agree": 7, "disagree": 0}, "on_each_pair's_order": {"agree": 11, "disagree": 0, "too_close_to_tell": 10}, "mean_difference": -0.167, "mean_absolute_difference_as_percent_of_the_mean_size": 23.5, "mean_absolute_difference_in_changes_between_members_as_percent_of_their_mean_size": 18.6}, "PBEsol against r²SCAN": {"on_each_member's_sign": {"agree": 7, "disagree": 0}, "on_each_pair's_order": {"agree": 11, "disagree": 0, "too_close_to_tell": 10}, "mean_difference": -0.0386, "mean_absolute_difference_as_percent_of_the_mean_size": 5.8, "mean_absolute_difference_in_changes_between_members_as_percent_of_their_mean_size": 25.5}}}, {"quantity": "shift from the substrate's own line, of a surface atom that the species has changed, in eV", "methods_and_checks": ["Plane-wave PAW DFT in VASP 6.6.1, as the difference of total energies with and without a core hole, corrected on a surface for the hole's periodic images. Each functional takes the same structure, which r²SCAN+rVV10 in our DFT code relaxed, mostly from a learned potential's proposal. Each element's binding energies are tied to one measured line, so the functionals' agreement on their size shows little, and it's their changes between members that test them. The runs have a frozen core, and on our test molecules r²SCAN's 2p shifts of Al, Si, P and S were on average 6 to 7% larger than all-electron PySCF's, by up to 0.6 eV, and some metals' were off by as large a share or more. A small shift whose initial- and final-state parts nearly cancel can be off by a larger one. A member with unlike atoms of an element gives the sort that its note names. Unless the quantity names an element, that atom can be of another element from one member to the next, as the one that binds comes first. Outside metals each face has its own zero, its vacuum level, so a change of binding energy between faces includes that of their potentials, and spectra wouldn't show it as it stands. Members can differ in their site and coverage, and their own records have the known errors."], "members": [{"member": "bare Co(0001)", "note": "2p3/2 of surface Co bonded to 9 Co, and to N of the species; its own record has a doubt; its sort is unchecked against measurements", "r²SCAN": -0.07, "RPBE": -0.11, "PBEsol": -0.11}, {"member": "bare Cu(111)", "note": "2p3/2 of surface Cu bonded to 9 Cu, and to N of the species; its sort is unchecked against measurements", "r²SCAN": -0.33, "RPBE": -0.32, "PBEsol": -0.32}, {"member": "bare Mo(110)", "note": "3d5/2 of surface Mo bonded to 10 Mo, and to N of the species; its sort is unchecked against measurements", "r²SCAN": -0.05, "RPBE": -0.09, "PBEsol": -0.08}, {"member": "bare Ru(0001)", "note": "3d5/2 of surface Ru bonded to 9 Ru, and to N of the species; its sort is unchecked against measurements", "r²SCAN": -0.16, "RPBE": -0.17, "PBEsol": -0.14}, {"member": "bare Rh(111)", "note": "3d5/2 of surface Rh bonded to 9 Rh, and to N of the species; its sort is unchecked against measurements", "r²SCAN": -0.04, "RPBE": -0.09, "PBEsol": -0.08}, {"member": "bare W(110)", "note": "4f7/2 of surface W bonded to 10 W, and to N of the species; its sort is unchecked against measurements", "r²SCAN": -0.06, "RPBE": -0.07, "PBEsol": -0.06}, {"member": "bare Ir(111)", "note": "4f7/2 of surface Ir bonded to 9 Ir, and to N of the species; its sort is unchecked against measurements", "r²SCAN": -0.11, "RPBE": -0.13, "PBEsol": -0.12}], "agreement": {"margin": 0.1, "all methods": {"on_each_member's_sign": {"agree": 3, "disagree": 0, "too_close_to_tell": 4}, "on_each_pair's_order": {"agree": 6, "disagree": 0, "too_close_to_tell": 15}}, "RPBE against r²SCAN": {"on_each_member's_sign": {"agree": 3, "disagree": 0, "too_close_to_tell": 4}, "on_each_pair's_order": {"agree": 6, "disagree": 0, "too_close_to_tell": 15}, "mean_difference": -0.0229, "mean_absolute_difference_as_percent_of_the_mean_size": 22.0, "mean_absolute_difference_in_changes_between_members_as_percent_of_their_mean_size": 23.7}, "PBEsol against r²SCAN": {"on_each_member's_sign": {"agree": 3, "disagree": 0, "too_close_to_tell": 4}, "on_each_pair's_order": {"agree": 6, "disagree": 0, "too_close_to_tell": 15}, "mean_difference": -0.0129, "mean_absolute_difference_as_percent_of_the_mean_size": 18.3, "mean_absolute_difference_in_changes_between_members_as_percent_of_their_mean_size": 27.2}}}]}